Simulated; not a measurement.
{"defect": "a vacancy of Si", "passivant": "2 H", "place": "3.4 Å into the Si₀.₇₅Ge₀.₂₅ from interface 1, the (001) interface of Si₀.₇₅Ge₀.₂₅ under Si", "stack": "Si₀.₇₅Ge₀.₂₅ on Si(001)", "series": ["H at one Si vacancy (at Si97, a vacancy of Si) in a stack of Si₀.₇₅Ge₀.₂₅ on Si(001), by the number of passivating atoms"], "model": "The clean cell has 240 atoms and is 12.2 × 12.2 Å in the plane. It repeats 17 Å of Si₀.₇₅Ge₀.₂₅ and 16 Å of Si, with no vacuum. The cell is a coherent (001) superlattice of 17 Å of Si₀.₇₅Ge₀.₂₅ and 16 Å of Si, with Si's r²SCAN lattice constant in the plane (a = 5.444 Å). The Si₀.₇₅Ge₀.₂₅ is compressed by 0.9%. The alloy is quasi-random, with nearly its mean composition in each plane, and its band edges are those of a small cell that was chosen to match larger random ones'. It was built from the ideal lattices, and r²SCAN relaxed its atoms and, with the alloy ordered, its period.", "method": "Plane-wave PAW DFT in our DFT code, with waves that fade out about a cutoff of 510 eV and end at 561, the one k-point (¼, ¼, ¼) and 0.01 eV of Gaussian smearing. The meta-GGA r²SCAN and the screened hybrid HSE06 each relaxed all the atoms, at a fixed lattice. The learned potential PET-MAD, which knows no charge, relaxed 62 starts of the bare defect and 52 with the passivant, and proposed their forms. Rough neutral single points, and then the relaxed states' orbitals, suggested which charges could be stable with the Fermi level between about -0.2 and 1.2 eV on HSE06's scale below. No charge past ±4 was tried, nor past ±2 in a cell that differs from the clean one only by an O atom or an added H. r²SCAN relaxed the likeliest forms, and any that were built by rule, with the charge +2, +1, 0, −1, −2, −3 or −4 when bare and +2, +1, 0, −1 or −2 with the passivant. In each charge that the bare defect or the passivated one held, it also relaxed any new form among the lowest two that another learned potential found from those forms and 32 or more distortions. For the bare and the passivated defect that search had two rounds, whose starts and forms are counted together, repeats included. The second had more and other distortions, and handed up to twice as many forms to r²SCAN. HSE06 relaxed the lowest of them, and further starts. Each charge's lowest state was then solved again with a free spin and a search for lower electronic states. A charge counts only if it stays at the defect, and its periodic images are removed by this study's own solution of Komsa and Pasquarello's model for layered dielectrics. The single points are only of the charges that HSE06 holds. So small a cell can't show a shallow level. A layer's band edges are calculated apart, in the same functional on a k-mesh, and lined up by the potential at its inner atoms. They are the bulk material's, and lack a thin layer's confinement, though a monolayer's are those of the lone sheet. A crystal's have r²SCAN's shift from spin–orbit coupling, which nothing else has, and a glass's lie in the tails of its bands. No energy has vibrations or temperature.", "known_errors": "Against 10 measured activation energies of H₂'s reaction with dangling bonds and of the H's loss, with zero-point terms, HSE06 was 0.35 eV off on average (16% of their size). That missed our marks, but beat predicting no change between like cases. The others' mean misses were: HISS 0.36 eV (17%), r²SCAN 0.39 eV (18%). At the Si and Ge of a channel, its barriers counted from H₂ in the gas were on average 0.33 eV too low (21%), and its energies to free an H atom 0.48 eV too high (18%). Some of the measured barriers count from H₂ dissolved in the oxide, which could move that first error by 0.1 eV (6%) either way. Those are all in Si, SiGe, SiC or SiO₂, and no other material's, passivant's or step's energy was checked. r²SCAN's anharmonic X–H stretches were on average 2.6% from 12 measured ones, some of them on free surfaces. That failed our check, as it did no better between like cases than predicting no change. Against 10 measured levels of dangling bonds at Si and SiC under SiO₂, HSE06 was 0.58 eV off on average (28% of the gap). That failed our check, as it did no better between like cases than predicting no change. On Si its +1/0 levels were on average 0.31 eV too low (28%), and its 0/−1 levels 0.13 eV too high (12%). On SiC those of a C adatom over a second-layer C, which may not be the measured centre, were 2.01 eV too high (62%). Against 46 measured levels of main-group defects in bulk crystals, placed in the middle of such stacks' channels, HSE06 gave a value for 43, and was 0.13 eV off on average (7% of the gap). That missed our marks, but beat predicting no change between like cases. Against 24 measured levels of transition metals placed likewise, HSE06 was 0.18 eV off on average (13% of the gap). That passed our check. Against 7 measured valence offsets of heterojunctions, HSE06 was 0.12 eV off on average (23% of their size). That missed our marks, but beat predicting no change between like cases. HSE06's isotropic hyperfine couplings were a median of 22% from 9 measured ones. That missed our marks, but beat predicting no change between like cases. This stack's HSE06 barrier for holes from Si₀.₇₅Ge₀.₂₅ into Si, as a mean over its interfaces, is 0.04 eV (21%) over the median of 4 laboratories' measurements. A 4×4 k-mesh moved r²SCAN's formation energies of seven defects by up to 0.03 eV (about 1%) in a stack on Si that is 12 Å wide, and a Si vacancy's by 0.18 eV (about 5%) in one of 11 Å. The search for forms had one round unless the method says two, and it can miss a lower one, above all in a glass. After one round, a harder search put some charge over 0.1 eV lower in r²SCAN in 18 of 70 random defects, by 0.55 eV on average (19% of those formation energies) and up to 1.3. After two, a third round did so in 8 of 50 others, by 0.47 eV on average (23% of those formation energies) and up to 1.0. A state with fewer than two unpaired electrons had our DFT code's light search for lower electronic states, and its standard one lowered none of 180 such states. In 139 defects, VASP's r²SCAN levels on the same structures differed by 0.02 eV on average (0.8% of the first layer's HSE06 gap). In 73 cases drawn at random, a wider search from another seed found a passivated form over 0.1 eV lower in r²SCAN for 21, by up to 3.44 eV (74% of its binding energy). In 69 cases, VASP's r²SCAN binding energy on the same structures differed by 0.03 eV on average (0.5%).", "notes": ["The lone interstitial: In HSE06's charge +1 it brings the new bonds Si56–H241 and Si66–H241. In HSE06's charge −1 it brings the new bond Si62–H241.", "At a level outside the gap of Si₀.₇₅Ge₀.₂₅, one of the two charges would in time give its carrier to those bands. It stays at the defect here, since this thin cell's gap is wider or its own atoms hold it.", "Bare: In r²SCAN charge 0 lies 0.53 eV lower, by its relaxation alone, once the defect has moved to a site nearby, which isn't counted here.", "Bare: In r²SCAN charge −1 lies 0.64 eV lower, by its relaxation alone, once the defect has moved to a site nearby, which isn't counted here.", "With the passivant: In charge −2 the atoms ended in different forms in HSE06 and r²SCAN, so part of their difference is one of structure."], "conventions": "Edges, levels and orbitals count from each functional's own valence edge of Si₀.₇₅Ge₀.₂₅, where that layer comes nearest to the bare defect, though a lone interstitial inside that layer counts from the edge at its own place. A built-in field makes that edge vary with depth, which moves any energy that changes the charge. A binding energy is what it takes to remove the passivant, and a reaction energy is negative where passivation gives energy off. An energy at an edge or at mid-gap has the Fermi level there in Si₀.₇₅Ge₀.₂₅, and each defect in its lowest held charge. Atoms keep their numbers in the clean stack, added ones follow those, and z runs across the layers. Each near atom is at its periodic image nearest the defect, so a bond may cross the cell's edge. An IAO charge is an atom's charge in our DFT code's intrinsic atomic orbitals.", "band_edges_eV": {"HSE06": {"Si₀.₇₅Ge₀.₂₅": {"valence": 0.0, "conduction": 0.91}, "Si": {"valence": -0.26, "conduction": 0.87}}, "HISS": {"Si₀.₇₅Ge₀.₂₅": {"valence": 0.0, "conduction": 1.17}, "Si": {"valence": -0.28, "conduction": 1.13}}, "TASK": {"Si₀.₇₅Ge₀.₂₅": {"valence": 0.0, "conduction": 0.83}, "Si": {"valence": -0.25, "conduction": 0.76}}, "r²SCAN": {"Si₀.₇₅Ge₀.₂₅": {"valence": 0.0, "conduction": 0.57}, "Si": {"valence": -0.24, "conduction": 0.52}}, "G₀W₀ from HSE06, in the bulk crystal, on HSE06's scale, with no like correction to the defect's levels": {"known_error": "G₀W₀'s edges aren't shown to be better than the hybrids'. It has no vertex terms or vibrations, its gap of Si is 1.41 eV, or 26% over the 1.12 measured at room temperature, and a start from r²SCAN made seven crystals' gaps 6 to 15% narrower.", "Si₀.₇₅Ge₀.₂₅": {"valence": -0.55, "conduction": 0.62}, "Si": {"valence": -0.81, "conduction": 0.6}}}, "binding_energy_eV": {"against 2 free H atoms": {"with both in charge 0": {"HSE06": 6.0, "HISS": 6.41, "r²SCAN": 6.03}, "with both in charge −1": {"HSE06": 5.89, "HISS": 6.31, "r²SCAN": 5.97}, "with both in charge −2": {"HSE06": 4.95, "HISS": 5.35, "r²SCAN": 5.08}, "at the valence edge": {"HSE06": 6.0, "HISS": 6.37, "r²SCAN": 6.03}, "at mid-gap": {"HSE06": 5.87, "HISS": 6.41, "r²SCAN": 5.8}, "at the conduction edge": {"HSE06": 5.14, "HISS": 5.56, "r²SCAN": 5.32}}, "against 2 separate atoms of interstitial H, as found at one place 8.3 Å into the Si₀.₇₅Ge₀.₂₅": {"at the valence edge, where HSE06 gives that the charge +1": {"HSE06": 3.66, "r²SCAN": 3.94}, "at mid-gap, where HSE06 gives that the charge +1": {"HSE06": 4.44, "r²SCAN": 4.14}, "at the conduction edge, where HSE06 gives that the charge −1": {"HSE06": 2.83, "r²SCAN": 3.09}}}, "reaction_energy_at_mid-gap_eV": {"exchanging atoms with H₂ molecules": {"HSE06": -1.34, "HISS": -1.89, "r²SCAN": -1.13}}, "effect on the gap of Si₀.₇₅Ge₀.₂₅": {"bare, it has a deep level in the gap; with the passivant, it has a deep level in the gap": ["HSE06", "HISS", "TASK", "r²SCAN"]}, "lowest_held_charges_as_the_Fermi_level_rises_through_that_gap": {"bare": {"HSE06": ["0", "−2"], "HISS": ["+1", "0", "−2"], "TASK": ["0", "−2"], "r²SCAN": ["0", "−2"]}, "passivated": {"HSE06": ["0", "−1"], "HISS": ["0", "−1"], "TASK": ["0", "−1"], "r²SCAN": ["0", "−1"]}}, "charge_transition_levels_eV": {"bare": {"+2/+1": {"HSE06": -0.25, "HISS": -0.17, "TASK": -0.35, "r²SCAN": -0.26}, "+1/0": {"HSE06": -0.2, "HISS": 0.04, "TASK": -0.32, "r²SCAN": -0.23}, "0/−1, which are never the lowest together in HSE06": {"HSE06": 0.62, "HISS": 0.8, "TASK": 0.53, "r²SCAN": 0.41}, "0/−2": {"HSE06": 0.39, "HISS": 0.61, "TASK": 0.22, "r²SCAN": 0.17}, "−1/−2, which are never the lowest together in HSE06": {"HSE06": 0.16, "HISS": 0.43, "TASK": -0.09, "r²SCAN": -0.08}}, "passivated": {"0/−1": {"HSE06": 0.73, "HISS": 0.9, "TASK": 0.64, "r²SCAN": 0.48}, "−1/−2": {"HSE06": 1.1, "HISS": 1.39, "TASK": 1.07}}}, "agreement_of_the_functionals": {"spread_of_the_binding_energy_at_mid-gap": "0.61 eV, or 10% of HSE06's binding energy", "all_give_the_reaction_with_the_elements_one_sign": true}, "bare_at_mid-gap_in_HSE06": [{"charge": "−2", "net_spin_moment_mu_B": 0, "atoms": [{"atom": "Si82", "bonds_angstrom": {"Si102": 2.51, "Si107": 2.535, "Si87": 2.545}, "bond_angles_degrees": [91.6, 92.4, 92.7], "iao_charge": 0.14, "iao_charge_in_the_clean_stack": 0.07}, {"atom": "Si107", "bonds_angstrom": {"Si95": 2.353, "Si118": 2.361, "Si114": 2.427, "Si82": 2.535}, "bond_angles_degrees": [102.0, 104.1, 107.4, 107.5, 109.1, 125.4], "iao_charge": -0.06, "iao_charge_in_the_clean_stack": 0.0}, {"atom": "Si102", "bonds_angstrom": {"Si92": 2.36, "Si112": 2.363, "Si117": 2.407, "Si82": 2.51}, "bond_angles_degrees": [101.9, 102.9, 106.7, 108.0, 110.1, 126.6], "iao_charge": -0.06, "iao_charge_in_the_clean_stack": 0.0}, {"atom": "Si87", "bonds_angstrom": {"Si74": 2.354, "Si77": 2.358, "Si94": 2.419, "Si82": 2.545}, "bond_angles_degrees": [102.4, 102.5, 106.8, 109.3, 109.8, 124.7], "iao_charge": -0.06, "iao_charge_in_the_clean_stack": 0.0}, {"atom": "Ge72", "bonds_angstrom": {"Si90": 2.407, "Si62": 2.409, "Ge70": 2.54}, "bond_angles_degrees": [98.4, 98.5, 107.1], "iao_charge": -0.15, "iao_charge_in_the_clean_stack": -0.07}, {"atom": "Ge78", "bonds_angstrom": {"Si88": 2.413, "Si67": 2.418, "Si63": 2.453}, "bond_angles_degrees": [97.3, 99.3, 108.2], "iao_charge": -0.23, "iao_charge_in_the_clean_stack": -0.09}, {"atom": "Ge93", "bonds_angstrom": {"Si110": 2.406, "Si103": 2.407, "Ge86": 2.541}, "bond_angles_degrees": [98.5, 98.5, 107.4], "iao_charge": -0.15, "iao_charge_in_the_clean_stack": -0.07}], "distances_across_the_defect_angstrom": {"Si82–Si102": 2.51, "Si82–Si107": 2.53, "Si82–Si87": 2.54, "Si107–Si102": 3.62, "Si102–Si87": 3.66, "Si107–Si87": 3.67}, "new_bonds_angstrom": {"Si82–Si87": 2.54, "Si82–Si102": 2.51, "Si82–Si107": 2.53}, "broken_bonds_angstrom": {"Ge72–Si82": 2.76, "Ge78–Si82": 2.89, "Si82–Ge93": 2.77}, "largest_move_of_a_host_atom_angstrom": {"within 5 Å": 1.45, "beyond": 0.26}, "localised_orbitals": [{"eV": 0.41, "spin": "both", "filling": 1.0, "share_on_the_near_atoms": 0.44, "largest_shares": {"Ge93": 0.14, "Ge78": 0.06, "Si87": 0.06, "Si82": 0.04}}, {"eV": 0.52, "spin": "both", "filling": 1.0, "share_on_the_near_atoms": 0.45, "largest_shares": {"Ge78": 0.12, "Ge72": 0.12, "Si107": 0.05, "Si90": 0.05}}], "included_correction_for_periodic_images_eV": 0.15}], "passivated_in_HSE06": [{"charge": "0", "net_spin_moment_mu_B": 0, "atoms": [{"atom": "H241", "bonds_angstrom": {"Si107": 1.48}, "iao_charge": -0.09}, {"atom": "H242", "bonds_angstrom": {"Si102": 1.48}, "iao_charge": -0.09}, {"atom": "Si82", "bonds_angstrom": {"Ge72": 2.391, "Ge78": 2.398, "Ge93": 2.559}, "bond_angles_degrees": [98.6, 99.0, 107.9], "iao_charge": 0.08, "iao_charge_in_the_clean_stack": 0.07}, {"atom": "Si107", "bonds_angstrom": {"H241": 1.48, "Si118": 2.332, "Si95": 2.339, "Si114": 2.344}, "bond_angles_degrees": [105.5, 105.8, 106.2, 111.2, 112.3, 115.0], "iao_charge": 0.09, "iao_charge_in_the_clean_stack": 0.0}, {"atom": "Si102", "bonds_angstrom": {"H242": 1.48, "Si117": 2.334, "Si112": 2.341, "Si92": 2.344}, "bond_angles_degrees": [104.7, 106.3, 106.4, 110.5, 113.2, 115.0], "iao_charge": 0.09, "iao_charge_in_the_clean_stack": 0.0}, {"atom": "Si87", "bonds_angstrom": {"Si74": 2.351, "Si77": 2.36, "Si94": 2.5}, "bond_angles_degrees": [100.3, 100.3, 108.5], "iao_charge": 0.0, "iao_charge_in_the_clean_stack": 0.0}], "distances_across_the_defect_angstrom": {"Si82–Si87": 2.84, "Si82–Si107": 3.84, "Si82–Si102": 3.88, "Si102–Si87": 3.94, "Si107–Si87": 3.96, "Si107–Si102": 4.19}, "new_bonds_angstrom": {"Si102–H242": 1.48, "Si107–H241": 1.48}, "largest_move_of_a_host_atom_angstrom": {"within 5 Å": 0.52, "beyond": 0.18}, "localised_orbitals": [{"eV": 0.9, "spin": "both", "filling": 0.0, "share_on_the_near_atoms": 0.59, "largest_shares": {"Si82": 0.15, "Si87": 0.14, "Ge93": 0.06, "Si94": 0.05}}], "included_correction_for_periodic_images_eV": 0.0, "near_atoms_angstrom": {"H241": [0.82, 0.32, 0.23], "H242": [-0.84, -0.29, 0.2], "Si82": [-0.41, 1.3, -1.88], "Si102": [-1.98, -0.67, 1.06], "Si107": [1.98, 0.7, 1.06], "Si87": [0.47, -1.41, -1.93], "Ge93": [-1.07, 3.3, -0.44], "Si94": [1.13, -3.34, -0.5], "Si114": [2.46, -1.19, 2.37], "Si112": [-2.46, 1.2, 2.38], "Si117": [-1.24, -2.44, 2.39], "Si118": [1.28, 2.49, 2.39], "Si95": [3.66, 1.31, -0.44], "Si92": [-3.68, -1.29, -0.43], "Ge72": [-2.39, 1.11, -3.2], "Ge78": [1.27, 2.37, -3.23], "Si77": [-1.23, -2.41, -3.23], "Si74": [2.39, -1.19, -3.27], "Si104": [2.96, -2.96, 0.94], "Si110": [-3.01, 2.97, 0.95], "Si103": [0.67, 4.24, 0.94]}}, {"charge": "−1", "net_spin_moment_mu_B": 1, "atoms": [{"atom": "H241", "bonds_angstrom": {"Si107": 1.481}, "iao_charge": -0.07}, {"atom": "H242", "bonds_angstrom": {"Si102": 1.482}, "iao_charge": -0.07}, {"atom": "Si82", "bonds_angstrom": {"Ge72": 2.392, "Ge78": 2.398, "Ge93": 2.481}, "bond_angles_degrees": [100.1, 100.2, 104.3], "iao_charge": -0.03, "iao_charge_in_the_clean_stack": 0.07}, {"atom": "Si107", "bonds_angstrom": {"H241": 1.481, "Si118": 2.336, "Si95": 2.339, "Si114": 2.344}, "bond_angles_degrees": [105.0, 106.5, 106.8, 111.5, 112.2, 114.1], "iao_charge": 0.09, "iao_charge_in_the_clean_stack": 0.0}, {"atom": "Si102", "bonds_angstrom": {"H242": 1.482, "Si117": 2.337, "Si112": 2.341, "Si92": 2.344}, "bond_angles_degrees": [104.2, 106.7, 107.4, 110.8, 113.0, 114.1], "iao_charge": 0.09, "iao_charge_in_the_clean_stack": 0.0}, {"atom": "Si87", "bonds_angstrom": {"Si74": 2.345, "Si77": 2.352, "Si94": 2.42}, "bond_angles_degrees": [101.8, 102.2, 105.7], "iao_charge": -0.13, "iao_charge_in_the_clean_stack": 0.0}], "distances_across_the_defect_angstrom": {"Si82–Si87": 3.1, "Si82–Si107": 3.77, "Si82–Si102": 3.8, "Si102–Si87": 3.89, "Si107–Si87": 3.92, "Si107–Si102": 4.14}, "new_bonds_angstrom": {"Si102–H242": 1.48, "Si107–H241": 1.48}, "largest_move_of_a_host_atom_angstrom": {"within 5 Å": 0.39, "beyond": 0.1}, "hirshfeld_spins": {"Si82": 0.22, "Si87": 0.21, "Ge93": 0.06, "Si94": 0.06}, "hyperfine_couplings_MHz": [{"atom": "Si82", "isotope": "Si-29", "isotropic": -528.5, "principal_values": [-574.4, -508.7, -502.5]}, {"atom": "Si87", "isotope": "Si-29", "isotropic": -413.1, "principal_values": [-455.4, -394.0, -389.9]}, {"atom": "Si94", "isotope": "Si-29", "isotropic": -59.4, "principal_values": [-69.6, -55.7, -53.0]}, {"atom": "Ge93", "isotope": "Ge-73", "isotropic": -48.6, "principal_values": [-53.6, -46.8, -45.4]}], "localised_orbitals": [{"eV": 0.57, "spin": "up", "filling": 1.0, "share_on_the_near_atoms": 0.63, "largest_shares": {"Si82": 0.17, "Si87": 0.16, "Ge93": 0.06, "Si94": 0.05}}], "included_correction_for_periodic_images_eV": 0.02}, {"charge": "−2", "net_spin_moment_mu_B": 0, "atoms": [{"atom": "H241", "bonds_angstrom": {"Si87": 1.493}, "iao_charge": -0.06}, {"atom": "H242", "bonds_angstrom": {"Si102": 1.489}, "iao_charge": -0.05}, {"atom": "Si82", "bonds_angstrom": {"Ge93": 2.409, "Ge78": 2.41, "Ge72": 2.427}, "bond_angles_degrees": [98.1, 99.8, 101.6], "iao_charge": -0.13, "iao_charge_in_the_clean_stack": 0.07}, {"atom": "Si107", "bonds_angstrom": {"Si95": 2.354, "Si118": 2.355, "Si114": 2.374}, "bond_angles_degrees": [101.0, 102.7, 102.9], "iao_charge": -0.24, "iao_charge_in_the_clean_stack": 0.0}, {"atom": "Si102", "bonds_angstrom": {"H242": 1.489, "Si117": 2.336, "Si112": 2.342, "Si92": 2.349}, "bond_angles_degrees": [104.0, 105.6, 110.4, 110.7, 112.6, 112.9], "iao_charge": 0.09, "iao_charge_in_the_clean_stack": 0.0}, {"atom": "Si87", "bonds_angstrom": {"H241": 1.493, "Si74": 2.336, "Si77": 2.34, "Si94": 2.341}, "bond_angles_degrees": [103.6, 105.2, 111.3, 111.3, 111.9, 112.9], "iao_charge": 0.09, "iao_charge_in_the_clean_stack": 0.0}], "distances_across_the_defect_angstrom": {"Si82–Si107": 3.24, "Si82–Si87": 3.65, "Si82–Si102": 3.7, "Si107–Si102": 3.74, "Si107–Si87": 3.83, "Si102–Si87": 4.14}, "new_bonds_angstrom": {"Si87–H241": 1.49, "Si102–H242": 1.49}, "largest_move_of_a_host_atom_angstrom": {"within 5 Å": 0.37, "beyond": 0.05}, "localised_orbitals": [{"eV": 0.25, "spin": "both", "filling": 1.0, "share_on_the_near_atoms": 0.51, "largest_shares": {"Si107": 0.1, "Si82": 0.09, "Ge93": 0.04, "H242": 0.03}}, {"eV": 0.9, "spin": "both", "filling": 1.0, "share_on_the_near_atoms": 0.62, "largest_shares": {"Si107": 0.16, "Si82": 0.15, "Ge72": 0.05, "Si114": 0.05}}], "included_correction_for_periodic_images_eV": 0.14}], "hydrogen's_vibrations_in_r²SCAN": {"charge": "0", "stretches_with_only_that_bond's_atoms_moving_per_cm": [{"bond": "Si102–H242", "length_angstrom": 1.478, "with_H": {"harmonic": 2222, "anharmonic_fundamental": 2139}, "with_D": {"harmonic": 1598, "anharmonic_fundamental": 1556}}], "harmonic_modes_of_its_H_with_all_other_atoms_held_per_cm": [504, 534, 562, 631, 2177, 2203], "their_zero_point_energy_eV": {"H": 0.41, "D": 0.29}}, "higher_forms_with_the_passivant": {"charge 0": {"r²SCAN": [{"eV_higher": 0.06, "net_spin_moment_mu_B": 0, "new_bonds_angstrom": {"Si87–H241": 1.48, "Si102–H242": 1.48}}, {"eV_higher": 0.1, "net_spin_moment_mu_B": 0, "new_bonds_angstrom": {"Si87–H242": 1.48, "Si107–H241": 1.48}}, {"eV_higher": 0.28, "net_spin_moment_mu_B": 0, "new_bonds_angstrom": {"Si82–H241": 1.48, "Si102–H242": 1.48}}]}, "charge −1": {"HSE06": [{"eV_higher": 0.04, "net_spin_moment_mu_B": 1, "new_bonds_angstrom": {"Si87–H241": 1.49, "Si102–H242": 1.48}}], "r²SCAN": [{"eV_higher": 0.04, "net_spin_moment_mu_B": 1, "new_bonds_angstrom": {"Si87–H242": 1.49, "Si102–H241": 1.48}}, {"eV_higher": 0.12, "net_spin_moment_mu_B": 1, "new_bonds_angstrom": {"Si82–H241": 1.48, "Si102–H242": 1.48}}]}, "charge −2": {"r²SCAN": [{"eV_higher": 0.03, "net_spin_moment_mu_B": 0, "new_bonds_angstrom": {"Si82–H241": 1.48, "Si107–H242": 1.49}}]}}, "charges_tried_and_not_held_with_the_passivant": {"r²SCAN": {"+2": "a hole lay in the stack's own filled states, wholly or in part", "+1": "a hole lay in the stack's own filled states, wholly or in part"}}, "run_times": ["r²SCAN relaxation in our DFT code, 103 runs (239 to 241 atoms): 38 to 1,475 s each on 16 vCPUs (AMD EPYC, Intel Xeon).", "search of the defect's forms with the learned potential PET-MAD, 6 runs (239 to 241 atoms): 223 to 401 s each on 16 vCPUs (AMD EPYC, Intel Xeon).", "r²SCAN single point with a search for lower states in our DFT code, 9 runs (239 to 241 atoms): 121 to 580 s each on 16 vCPUs (AMD EPYC, Intel Xeon).", "r²SCAN rough single points on the proposed forms in our DFT code, 16 runs (239 to 241 atoms): 20 to 147 s each on 16 vCPUs (AMD EPYC, AMD EPYC 9755, Intel Xeon, Intel Xeon 6975P-C).", "relaxations with a learned potential, and not DFT, 22 runs (239 to 241 atoms): 5 to 15 s each on one shared H100.", "HSE06 relaxation in our DFT code, 13 runs (239 to 241 atoms): 14 to 42 s each on one H200.", "HSE06 single point with a search for lower states in our DFT code, 9 runs (239 to 241 atoms): 33 to 57 s each on one H200.", "HISS single point with a search for lower states in our DFT code, 6 runs (239 to 240 atoms): 47 to 59 s each on one H200.", "TASK single point with a search for lower states in our DFT code, 6 runs (239 to 240 atoms): 140 to 595 s each on 16 vCPUs (AMD EPYC, Intel Xeon).", "r²SCAN relaxation in our DFT code, 34 runs (241 atoms): 10 to 21 s each on one H100.", "r²SCAN single point with a search for lower states in our DFT code, 9 runs (241 atoms): 15 to 41 s each on one H100.", "HSE06 relaxation in our DFT code, 5 runs (241 atoms): 18 to 47 s each on one H100.", "HSE06 single point with a search for lower states in our DFT code, 3 runs (241 atoms): 42 to 44 s each on one H100.", "HISS single point with a search for lower states in our DFT code, 3 runs (241 atoms): 60 to 64 s each on one H100.", "TASK single point with a search for lower states in our DFT code, 3 runs (241 atoms): 15 to 29 s each on one H100.", "r²SCAN displacements of hydrogen in our DFT code (241 atoms): 1,324 s on 16 vCPUs (AMD EPYC 9755)."]}